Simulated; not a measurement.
{"formula": "SrSbSe3", "space_group": "P2_12_12_1", "property": "Mössbauer parameters", "of": {"nucleus": "121Sb"}, "method": {"name": "r²SCAN+rVV10", "program": "dft", "known_error": "In our tests its isomer shifts missed 16 measured ones by 0.5 mm/s on average, and its quadrupole couplings missed 83 measured ones of various elements, three of them Sb's, by 10% in the median."}, "notes": ["The parameters are for atoms at rest. Velocities are for the γ ray of 37.13 keV. The coupling is eQVzz, for the ground level's tabulated quadrupole moment Q of −543 mb (Stone, IAEA, INDC(NDS)-0833, 2021). A site's number counts its element's sites in the structure's order.", "The isomer shift is against InSb, from the density at the nucleus by a straight line that is fitted to the measured shifts of 16 sites. In our tests that line put InSb itself at +0.47 mm/s, and not at zero. How well it ranks similar crystals hasn't been tested.", "Spin–orbit coupling is left out, which can move the gradients at and beside Sb. In our tests it moved some heavy elements' by next to nothing, and Bi's in Bi₂Se₃ by over half.", "Where the asymmetry is near 1, the signs and Vzz's axis say little.", "The remaining notes are on the crystal's structure and ground state.", "Without spin–orbit coupling, a narrow gap in r²SCAN+rVV10 of a compound of Sb, Te, Hg or Tl can be too wide as well as too narrow."], "structure": {"cell": {"a": 4.241, "b": 15.52, "c": 33.382}, "sites": [["Sr", "4a", 0.2013, 0.0393, 0.0785], ["Sr", "4a", 0.2349, 0.1128, 0.9537], ["Sr", "4a", 0.2386, 0.9759, 0.2087], ["Sr", "4a", 0.2534, 0.8229, 0.3262], ["Sb", "4a", 0.2328, 0.3095, 0.388], ["Sb", "4a", 0.2308, 0.3725, 0.5115], ["Sb", "4a", 0.2413, 0.218, 0.274], ["Sb", "4a", 0.247, 0.4381, 0.6354], ["Se", "4a", 0.1138, 0.3005, 0.9066], ["Se", "4a", 0.1741, 0.6483, 0.2745], ["Se", "4a", 0.192, 0.7696, 0.1693], ["Se", "4a", 0.1915, 0.8383, 0.0537], ["Se", "4a", 0.2377, 0.7695, 0.5367], ["Se", "4a", 0.2207, 0.4691, 0.9897], ["Se", "4a", 0.213, 0.8982, 0.9341], ["Se", "4a", 0.2205, 0.5332, 0.8619], ["Se", "4a", 0.235, 0.4029, 0.1144], ["Se", "4a", 0.2305, 0.9648, 0.814], ["Se", "4a", 0.2478, 0.8263, 0.6502], ["Se", "4a", 0.2524, 0.3731, 0.2397]], "relaxed_in": "r²SCAN+rVV10", "starting_structure": "a calculated one from the Materials Project"}, "values": {"sites": {"Sb1": {"isomer_shift_mm_per_s": -5.59, "quadrupole_coupling_mm_per_s": 6.16, "Vzz_1e21_V_per_m2": -14.1, "asymmetry": 0.18, "Vzz_axis": "at 34° to its shortest bond (to Se)"}, "Sb2": {"isomer_shift_mm_per_s": -5.46, "quadrupole_coupling_mm_per_s": 7.82, "Vzz_1e21_V_per_m2": -17.8, "asymmetry": 0.52, "Vzz_axis": "at 30° to its shortest bond (to Se)"}, "Sb3": {"isomer_shift_mm_per_s": -6.18, "quadrupole_coupling_mm_per_s": 5.65, "Vzz_1e21_V_per_m2": -12.9, "asymmetry": 0.91, "Vzz_axis": "at 33° to its shortest bond (to Se)"}, "Sb4": {"isomer_shift_mm_per_s": -5.54, "quadrupole_coupling_mm_per_s": 8.69, "Vzz_1e21_V_per_m2": -19.8, "asymmetry": 0.47, "Vzz_axis": "at 27° to its shortest bond (to Se)"}}, "mean_isomer_shift_mm_per_s": -5.69}, "ground_state": {"method": "r²SCAN+rVV10", "program": "dft", "energy_above_hull_meV_per_atom": 0, "magnetic_order": "none"}, "notes_on_the_results": {"notes": ["By Löwdin's projections, Sb1's valence shell holds 1.85 s and 2.52 p electrons, of which the p orbital along the axis of Vzz holds 0.92 electrons, and the two across it 0.80 each on average; Sb2's valence shell holds 1.85 s and 2.52 p electrons, of which the p orbital along the axis of Vzz holds 0.93 electrons, and the two across it 0.79 each on average; Sb4's valence shell holds 1.86 s and 2.51 p electrons, of which the p orbital along the axis of Vzz holds 0.93 electrons, and the two across it 0.79 each on average. These counts move charge from anions to cations, so they compare only between sites with like neighbours, and to about 0.03 electron. In our tests an imbalance of under 0.2 electron followed the gradient poorly. In a few test crystals an s electron was worth about −19 mm/s of shift, and a p electron +1."]}, "run_times": {"this_property": ["r²SCAN+rVV10 single point with electric field gradients (80 atoms, 20 k-points): 8.0 min on 16 vCPUs (Intel Xeon).", "r²SCAN+rVV10 single point (80 atoms, 20 k-points): 5.1 min on 16 vCPUs (AMD EPYC).", "Together these used 3.5 vCPU-hours."]}}